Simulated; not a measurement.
{"formula": "CsLiSrBr4", "space_group": "P2_1/m", "property": "effective masses", "method": {"name": "r²SCAN+rVV10 without spin–orbit coupling or phonons, as the bare bands' conductivity masses, averaged over each edge's carriers at 300 K", "program": "The DFT code and BoltzTraP2 26.3.1", "known_error": "In our tests against HSE06 with spin–orbit coupling, r²SCAN's mean masses were 8% off for the electrons of 12 semiconductors and 13% off for the holes of nine, which were mostly too light."}, "notes": ["A carrier's mass is the harmonic mean over directions.", "The distance to the next band is the least at one k-point, among the states within 0.1 eV of the edge.", "The remaining notes are on the crystal's structure and ground state.", "The gap of a halide in r²SCAN+rVV10 is typically 25 to 35% too narrow, by our tests."], "values": {"electron_mass_mₑ": 0.38, "electron_masses_by_direction_mₑ": {"along b": 0.35, "at 2° from c": 0.36, "at 2° from the normal to the bc plane": 0.43}, "electron_density_of_states_mass_mₑ": 0.37, "effective_density_of_conduction_states_at_300_K_per_cm3": 5.7e+18, "conduction_bottom_at": "Γ", "distance_to_the_next_conduction_band_eV": 0.92, "hole_mass_mₑ": 1.4, "hole_masses_by_direction_mₑ": {"along b": 0.51, "at 5° from a": 7.2, "at 5° from the normal to the ab plane": 19}, "hole_density_of_states_mass_mₑ": 2.9, "effective_density_of_valence_states_at_300_K_per_cm3": 1.2e+20, "valence_top_at": "Γ", "distance_to_the_next_valence_band_eV": 0.04}, "structure": {"cell": {"a": 6.969, "b": 7.304, "c": 9.746, "beta": 110.77}, "sites": [["Cs", "2e", 0.2485, 0.25, 0.4399], ["Li", "2e", 0.7124, 0.25, 0.816], ["Sr", "2e", 0.2728, 0.25, 0.948], ["Br", "2e", 0.9052, 0.25, 0.6503], ["Br", "2e", 0.9334, 0.25, 0.0738], ["Br", "4f", 0.4719, 0.5072, 0.785]], "relaxed_in": "r²SCAN+rVV10", "starting_structure": "a calculated one from the Alexandria database"}, "ground_state": {"method": "r²SCAN+rVV10", "program": "dft", "energy_above_hull_meV_per_atom": 25, "magnetic_order": "none"}, "run_times": {"this_property": ["r²SCAN+rVV10 single point with band energies, 6 runs (14 atoms, 24 k-points): from 9 s (bands at 40 k-points) to 35 s (bands at 320 k-points) on 16 vCPUs (Intel Xeon), summing to 1.9 min.", "BoltzTraP2, band interpolation and Boltzmann transport (14 atoms, 6 bands, 560 irreducible k-points): 13 s on 4 vCPUs (AMD EPYC).", "Together these used 30 vCPU-minutes."]}}